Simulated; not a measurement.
{"formula": "Mn6OF11", "space_group": "Cm", "property": "refractive index and optical absorption", "method": {"name": "r²SCAN+U by independent particles, moved to HSE06's gap, without excitons, local fields, phonons or spin–orbit coupling", "program": "dft", "known_error": "We have no test on magnets, and in our tests on 54 other crystals with direct gaps over 1.2 eV, it missed the refractive index measured below the gap by 3% on average."}, "notes": ["HSE06 can hold up moments and open a false gap in a compound that is really a metal, as many with one d electron or a mixed valence are.", "The onsets share the error of HSE06's gap. In our tests on 44 magnetic insulators of 3d metals, HSE06 missed the measured gap, mostly an edge of absorption, by 0.7 eV on average, and was usually too wide.", "Coordinates of k are in the reciprocal axes of the conventional cell.", "The remaining notes are on the crystal's structure and ground state.", "In our tests on five chlorides and bromides, the gap in r²SCAN with a U was up to 1.5 eV too narrow. We have tested no fluoride, whose gap may be several eV too narrow.", "r²SCAN+U can choose the wrong magnetic order, or give one to a crystal that really has none."], "caution": "Some of these results are doubtful; see the notes after them.", "structure": {"cell": {"a": 9.39, "b": 6.897, "c": 7.513, "beta": 109.56}, "sites": [["Mn", "2a", 0, 0, 0], ["Mn", "2a", 0.0031, 0, 0.469], ["Mn", "2a", 0.3152, 0, 0.323], ["Mn", "2a", 0.3309, 0, 0.8152], ["Mn", "2a", 0.6614, 0, 0.1443], ["Mn", "2a", 0.669, 0, 0.6349], ["O", "2a", 0.0909, 0, 0.288], ["F", "2a", 0.2311, 0, 0.0215], ["F", "2a", 0.438, 0, 0.6157], ["F", "2a", 0.5509, 0, 0.3421], ["F", "2a", 0.7628, 0, 0.9338], ["F", "2a", 0.908, 0, 0.6724], ["F", "4b", 0.1621, 0.1929, 0.6383], ["F", "4b", 0.3328, 0.3098, 0.3214], ["F", "4b", 0.498, 0.1979, 0.9751]], "relaxed_in": "r²SCAN+U (U = 1.7 eV on Mn)", "starting_structure": "a calculated one from the Alexandria database"}, "values": {"refractive_index_at_long_wavelengths": 1.67, "electronic_permittivity": 2.8, "refractive_index_at_589_nm": 1.69, "refractive_index_at_589_nm_by_polarisation": {"at 45° from a": 1.49, "along b": 1.57, "at 25° from c": 2.02}, "birefringence_at_long_wavelengths": 0.227, "birefringence_at_589_nm": 0.527, "abbe_number": null, "onset_of_direct_absorption_at_1_per_μm_eV": 1.99, "onset_above_band_gap_eV": 0.22, "onset_of_direct_absorption_at_10_per_μm_eV": 2.06, "direct_absorption_at_589_nm_per_μm": 9.1, "efficiency_of_an_ideal_solar_cell_0.5_μm_thick_by_direct_absorption_percent": 15.9}, "ground_state": {"method": "r²SCAN+U", "program": "dft", "energy_above_hull_meV_per_atom": 28, "magnetic_order": "ferrimagnetic"}, "notes_on_the_results": {"notes": ["Every transition is moved up by 1.17 eV, which makes the least direct gap 1.99 eV, as in HSE06. The band gap in HSE06 is 1.77 eV, and without phonons nothing is absorbed between the two. The calculated cell is nearly 3 copies of a smaller one, whose bands it folds together, so the least direct gap here may be an indirect gap of that smaller cell.", "The transition across r²SCAN+U's least direct gap, at a point near k = (0.81, 0.18, −0.63) in this cell's folded zone, is weak: its Kane energy 2|p|²/m is 0.05 eV, as a mean over polarisations. No transition at that point up to 3.0 eV higher has a mean Kane energy of 1 eV. But absorption is strong just above that gap, so the transition across the least direct gap doesn't describe the edge.", "Up to 9 eV, the mean ε₂, smoothed by 0.1 eV, has 5 peaks, of which the lowest in energy and the most prominent are 1.0 at 2.1 eV, 2.1 at 2.9 eV, 0.54 at 4.4 eV and 1.1 at 7.0 eV.", "Light of 589 nm lies above the direct gap, so the index there is the real part of a complex one, which we haven't tested and which can change fast with the wavelength. The mean index rises by 0.1612 from 656 to 486 nm, for an Abbe number of 4.2, which doesn't count, since the crystal absorbs at or near those wavelengths.", "Sunlight (AM1.5G) offers 20.4 mA/cm² above the band gap of 1.77 eV, of which a film 500 nm thick on a mirror, with no reflection at its front, absorbs 11.8 by direct transitions. With only the radiative loss of a perfect absorber with that gap, a film's efficiency would be 15.9%. That is as uncertain as the absorption near the edge.", "The shift exceeds the gap that it corrects, so the strength of the absorption near the edge is uncertain. Where that absorption is strong, the index is uncertain too, even at long wavelengths. In a magnet one shift for all transitions is crude, and those within an ion's own shell, which colour many such crystals, are missing.", "The remaining notes are on the crystal's structure and ground state.", "Another structure of this formula, one from the Materials Project in space group P-1, lies 17 meV per atom below the crystal."]}, "run_times": {"this_property": ["HSE06 single point with band energies (18 atoms, 45 k-points, bands at 7 k-points, spin-polarised): 80 s on 16 vCPUs (AMD EPYC).", "r²SCAN+U single point with independent-particle optics (18 atoms, 192 k-points, 173 bands, k·p interpolation between the k-points, spin-polarised): 95 s on 16 vCPUs (AMD EPYC).", "r²SCAN+U single point with independent-particle optics (18 atoms, 192 k-points, 1 k-point for the optics, 54 empty bands, spin-polarised): 90 s on 16 vCPUs (AMD EPYC).", "Together these used 71 vCPU-minutes."]}}